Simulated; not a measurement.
{"formula": "CsAgFe2Br8", "space_group": "P-3", "property": "refractive index and optical absorption", "method": {"name": "r²SCAN+U+rVV10 by independent particles, moved to HSE06's gap, without excitons, local fields, phonons or spin–orbit coupling", "program": "dft", "known_error": "We have no test on magnets, and in our tests on 54 other crystals with direct gaps over 1.2 eV, it missed the refractive index measured below the gap by 3% on average."}, "notes": ["In a magnet one shift for all transitions is crude, and those within an ion's own shell, which colour many such crystals, are missing.", "The onsets share the error of HSE06's gap. In our tests on 44 magnetic insulators of 3d metals, HSE06 missed the measured gap, mostly an edge of absorption, by 0.7 eV on average, and was usually too wide.", "The remaining notes are on the crystal's structure and ground state.", "In our tests on five chlorides and bromides, the gap in r²SCAN with a U was up to 1.5 eV too narrow.", "r²SCAN+U+rVV10 can choose the wrong magnetic order, or give one to a crystal that really has none."], "caution": "Some of these results are doubtful; see the notes after them.", "values": {"refractive_index_at_long_wavelengths": 2.03, "electronic_permittivity": 4.12, "refractive_index_at_589_nm": 2.25, "refractive_index_at_589_nm_by_polarisation": {"across c": 2.28, "along c": 2.2}, "birefringence_at_long_wavelengths": 0.03, "birefringence_at_589_nm": 0.087, "abbe_number": null, "onset_of_direct_absorption_at_1_per_μm_eV": 2.48, "onset_above_band_gap_eV": 0.0, "onset_of_direct_absorption_at_10_per_μm_eV": 2.6, "direct_absorption_at_589_nm_per_μm": 0, "efficiency_of_an_ideal_solar_cell_0.5_μm_thick_by_direct_absorption_percent": 12.4}, "structure": {"cell": {"a": 6.727, "c": 9.605}, "sites": [["Cs", "1a", 0, 0, 0], ["Ag", "1b", 0, 0, 0.5], ["Fe", "2d", "1/3", "2/3", 0.2532], ["Br", "2d", "1/3", "2/3", 0.0084], ["Br", "6g", -0.0054, 0.3356, 0.3262]], "relaxed_in": "r²SCAN+U+rVV10 (U = 2.5 eV on Fe)", "starting_structure": "a calculated one from the Alexandria database"}, "ground_state": {"method": "r²SCAN+U+rVV10", "program": "dft", "energy_above_hull_meV_per_atom": 3, "magnetic_order": "antiferromagnetic"}, "notes_on_the_results": {"notes": ["Every transition is moved up by 0.82 eV, which makes the least direct gap 2.48 eV, as in HSE06. That is also its band gap.", "The transition across r²SCAN+U+rVV10's least direct gap is weak: its Kane energy 2|p|²/m is 0.11 eV, as a mean over polarisations (0.15 across c and 0.02 along c). That is summed over the 2 transitions within about 0.03 eV of the lowest. No transition at that point up to 3.0 eV higher has a mean Kane energy of 1 eV.", "The polarisations' onsets lie close together: their spread, from where one reaches 1 per μm to where all do, is 0.07 eV.", "Up to 9 eV, the mean ε₂, smoothed by 0.1 eV, has 5 peaks, of which the lowest in energy and the most prominent are 4.5 at 2.8 eV, 3.3 at 3.7 eV, 1.2 at 5.4 eV and 2.7 at 6.7 eV.", "The mean index rises by 0.5647 from 656 to 486 nm, for an Abbe number of 2.2, which doesn't count, since the crystal absorbs at or near those wavelengths.", "Sunlight (AM1.5G) offers 6.5 mA/cm² above the band gap of 2.48 eV, of which a film 500 nm thick on a mirror, with no reflection at its front, absorbs 6.2. With only the radiative loss of a perfect absorber with that gap, a film's efficiency would be 12.4%.", "The order of its spins splits polarisations that the given structure makes alike, so the spread of the onsets is unsure, and the birefringence may owe something to that order."]}, "run_times": {"this_property": ["HSE06 single point with band energies (24 atoms, 12 k-points, bands at 8 k-points, spin-polarised): 95 s on 32 vCPUs (Intel Xeon).", "r²SCAN+U+rVV10 single point with independent-particle optics (24 atoms, 72 k-points, 267 bands, k·p interpolation between the k-points, spin-polarised): 4.5 min on 16 vCPUs (Intel Xeon).", "r²SCAN+U+rVV10 single point with independent-particle optics (24 atoms, 72 k-points, 1 k-point for the optics, 66 empty bands, spin-polarised): 1.9 min on 16 vCPUs (Intel Xeon).", "Together these used 2.6 vCPU-hours."]}}